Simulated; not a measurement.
{"material": "amorphous La₀.₇Sc₀.₃O₁.₂₉N₀.₁₄ on GaN", "family": "amorphous insulators on GaN and silicon carbide", "design": {"channel": "GaN", "host": "La", "guest": "Sc", "share": 0.3, "nitrogen": 0.1}, "what": "one cell of amorphous La₀.₇Sc₀.₃O₁.₂₉N₀.₁₄", "formula": "La28Sc12N6O51", "method": "Quenched from the melt with the learned potential PET-MAD, which also gave the vibrations, and relaxed with its cell in r²SCAN (our DFT code). The gap with vibrations is from one snapshot, so its difference from the gap at rest is noisy. A gap is at Γ. It passes over one filled level for every 20 anions, and up to as many empty ones that are spread over fewer than ten atoms. The optical permittivity is from r²SCAN in VASP.", "check_against_measurements": {"summary": "Barriers for holes were compared with 18 photoemission values from three groups, mostly of simple oxides on GaN. A change of insulator within one group's values was 0.63 eV off, against 1.03 eV for predicting no change, but among the metal oxides alone it was hardly better than predicting no change. Barriers for electrons failed the same check (1.6 eV off, no better than no change), and oxynitrides, the interface's own dipole and the other properties are unchecked.", "properties": {"barrier for holes": {"bar": "missed, with an error in a change of 0.63 eV, where 0.5 was allowed and predicting no change gives 1.03", "least_change_taken_as_resolved": "0.65 eV"}}, "failed": {"barrier for electrons": "an error in a change of 1.63 eV, against a bar of 0.50 and 1.60 for predicting no change"}}, "known_limit": "Against 12 measured cases on GaN and SiC, ten of this method's conduction edges were within about 0.8 eV, as often high as low. MgO's was about 3 eV too low, and that of an oxide of Al and Ti 1.5 eV too high. So a change in the barrier for electrons between insulators was no better than predicting none.", "caveats": ["By our own rule, a cell is partly crystallised if its cations' strongest Bragg peak is over half a perfect crystal's. Glassy ones have 0.15 to 0.4 of it, and some lie between.", "The hybrid's gaps of these glasses can miss those of real films by about 2 eV either way. Silica's is 9.9 eV against a measured 8.9 (Afanas'ev and Stesmans, 2000), and MgO's barriers on GaN are 2.3 eV for holes and 0.1 for electrons, against a measured 1.2 and 2.8 (Supardan and colleagues, 2019)."], "quench_ps": 13.8, "partly_crystallised": false, "density_g_cm3": 5.497, "optical_permittivity_zz": 4.432, "gap_ev": {"r2scan": 2.94, "hse06": 3.769, "dielectric_dependent_pbe0": 4.313, "dielectric_dependent_pbe0_with_vibrations": 4.133}, "cations": {"La": {"anions_around": 6.214, "median_bond_angstrom": 2.46}, "Sc": {"anions_around": 5.333, "median_bond_angstrom": 2.119}}, "largest_force_left_ev_angstrom": 0.026, "structure_from_learned_potential": {"lattice_angstrom": [[11.777, 0.0, 0.0], [0.0, 11.777, 0.0], [0.0, 0.0, 11.777]], "sites_fractional": [["O", 0.4915, 0.5954, 0.3527], ["La", 0.7615, 0.1909, 0.4781], ["La", 0.4474, 0.9263, 0.162], ["La", 0.1779, 0.1111, 0.3834], ["O", 0.3222, 0.9851, 0.9966], ["O", 0.0595, 0.1558, 0.8759], ["O", 0.8437, 0.4617, 0.1743], ["La", 0.9846, 0.6008, 0.1035], ["O", 0.5929, 0.7876, 0.4957], ["La", 0.3248, 0.2509, 0.1471], ["O", 0.1111, 0.2289, 0.5643], ["Sc", 0.7874, 0.4173, 0.3382], ["La", 0.7762, 0.8217, 0.9479], ["O", 0.6201, 0.0228, 0.7518], ["O", 0.5734, 0.2173, 0.9605], ["O", 0.121, 0.9352, 0.7808], ["O", 0.5798, 0.7973, 0.2546], ["Sc", 0.633, 0.4296, 0.6343], ["O", 0.0573, 0.9563, 0.3248], ["O", 0.1128, 0.9973, 0.5398], ["O", 0.5973, 0.0349, 0.2493], ["La", 0.9908, 0.3836, 0.6278], ["O", 0.2547, 0.4191, 0.4599], ["La", 0.4645, 0.3981, 0.3889], ["O", 0.5986, 0.2707, 0.707], ["La", 0.7186, 0.8907, 0.6507], ["La", 0.952, 0.2734, 0.1307], ["N", 0.8879, 0.0689, 0.0868], ["O", 0.3875, 0.5034, 0.9327], ["Sc", 0.6867, 0.6735, 0.2225], ["O", 0.7444, 0.5964, 0.362], ["O", 0.8507, 0.0152, 0.8215], ["Sc", 0.6396, 0.9192, 0.3779], ["N", 0.4808, 0.5227, 0.6158], ["La", 0.2873, 0.5741, 0.5888], ["La", 0.9191, 0.9033, 0.192], ["Sc", 0.2594, 0.2967, 0.5923], ["O", 0.1386, 0.2672, 0.2604], ["N", 0.6534, 0.3734, 0.4609], ["La", 0.4963, 0.9263, 0.882], ["O", 0.2952, 0.2748, 0.9549], ["O", 0.859, 0.2454, 0.6692], ["O", 0.3634, 0.1952, 0.4765], ["La", 0.1888, 0.4502, 0.9073], ["La", 0.6892, 0.1377, 0.1153], ["La", 0.4657, 0.3306, 0.8533], ["La", 0.7383, 0.1815, 0.825], ["O", 0.8458, 0.7729, 0.7525], ["O", 0.4127, 0.7513, 0.9709], ["La", 0.4904, 0.6298, 0.813], ["O", 0.2404, 0.706, 0.7269], ["O", 0.0329, 0.7707, 0.5126], ["O", 0.813, 0.7395, 0.1335], ["O", 0.4921, 0.255, 0.2547], ["O", 0.9589, 0.5687, 0.6976], ["La", 0.4122, 0.5991, 0.129], ["La", 0.2177, 0.8058, 0.022], ["Sc", 0.4758, 0.1096, 0.3552], ["N", 0.7345, 0.5799, 0.6034], ["O", 0.6464, 0.4949, 0.8183], ["O", 0.0835, 0.5742, 0.2999], ["O", 0.3279, 0.0846, 0.2501], ["O", 0.0702, 0.4207, 0.0573], ["La", 0.2452, 0.8769, 0.6268], ["Sc", 0.7973, 0.6065, 0.7603], ["La", 0.2467, 0.1029, 0.856], ["Sc", 0.9665, 0.9188, 0.4662], ["O", 0.3152, 0.4394, 0.2217], ["O", 0.3718, 0.9838, 0.7296], ["O", 0.817, 0.8825, 0.3734], ["O", 0.3446, 0.2296, 0.7245], ["N", 0.328, 0.7645, 0.2149], ["O", 0.8468, 0.6062, 0.9327], ["O", 0.8653, 0.0115, 0.5688], ["O", 0.1296, 0.6387, 0.9526], ["O", 0.187, 0.4217, 0.6976], ["La", 0.7276, 0.464, 0.0059], ["La", 0.0399, 0.7391, 0.7959], ["La", 0.0039, 0.086, 0.684], ["Sc", 0.9679, 0.0242, 0.9405], ["O", 0.4415, 0.935, 0.3767], ["O", 0.302, 0.7406, 0.4788], ["O", 0.6032, 0.574, 0.1137], ["O", 0.6291, 0.9562, 0.0199], ["N", 0.6155, 0.065, 0.4816], ["O", 0.9777, 0.8537, 0.9655], ["La", 0.1591, 0.7565, 0.3306], ["La", 0.4895, 0.1162, 0.6299], ["O", 0.8039, 0.2857, 0.9936], ["La", 0.8968, 0.626, 0.4906], ["Sc", 0.4368, 0.7644, 0.3723], ["Sc", 0.611, 0.6176, 0.4875], ["Sc", 0.1703, 0.4306, 0.3105], ["O", 0.6207, 0.7774, 0.8134], ["O", 0.8083, 0.2493, 0.2853], ["O", 0.0764, 0.7754, 0.1576], ["O", 0.9198, 0.4309, 0.4506]]}, "structure_after_r2scan": {"lattice_angstrom": [[11.333, 0.254, 0.338], [0.254, 12.095, -0.266], [0.338, -0.266, 11.765]], "sites_fractional": [["O", 0.5311, 0.5825, 0.3337], ["La", 0.7502, 0.1715, 0.4222], ["La", 0.435, 0.9058, 0.1655], ["La", 0.1654, 0.1306, 0.3801], ["O", 0.3158, 0.9806, 0.0012], ["O", 0.0375, 0.149, 0.8841], ["O", 0.8085, 0.4913, 0.1784], ["La", 0.9921, 0.6052, 0.1181], ["O", 0.6006, 0.7616, 0.4887], ["La", 0.3556, 0.2394, 0.1468], ["O", 0.0969, 0.2562, 0.5473], ["Sc", 0.8186, 0.4211, 0.3358], ["La", 0.7139, 0.7778, 0.0124], ["O", 0.6061, 0.037, 0.7672], ["O", 0.5248, 0.2259, 0.9948], ["O", 0.1094, 0.9126, 0.8347], ["O", 0.6082, 0.7897, 0.2431], ["Sc", 0.641, 0.4162, 0.6401], ["O", 0.0539, 0.9745, 0.3248], ["O", 0.124, 0.0204, 0.5558], ["O", 0.7292, 0.0113, 0.2717], ["La", 0.9634, 0.4254, 0.6052], ["O", 0.2574, 0.4234, 0.4651], ["La", 0.4777, 0.3927, 0.3955], ["O", 0.5829, 0.2721, 0.7169], ["La", 0.7414, 0.9329, 0.6432], ["La", 0.9701, 0.2443, 0.0924], ["N", 0.8971, 0.0631, 0.0734], ["O", 0.3605, 0.5036, 0.945], ["Sc", 0.6946, 0.6337, 0.2349], ["O", 0.7703, 0.5919, 0.3785], ["O", 0.8524, 0.0315, 0.7827], ["Sc", 0.6561, 0.8988, 0.3804], ["N", 0.4846, 0.5109, 0.5983], ["La", 0.2615, 0.5826, 0.5929], ["La", 0.9123, 0.9148, 0.1888], ["Sc", 0.2487, 0.3075, 0.5957], ["O", 0.1474, 0.2727, 0.2471], ["N", 0.6795, 0.3679, 0.4561], ["La", 0.4898, 0.9214, 0.8754], ["O", 0.2596, 0.2746, 0.9793], ["O", 0.8549, 0.2924, 0.7081], ["O", 0.3603, 0.1953, 0.4839], ["La", 0.16, 0.4388, 0.9003], ["La", 0.688, 0.135, 0.1247], ["La", 0.4442, 0.3334, 0.8683], ["La", 0.7263, 0.191, 0.8289], ["O", 0.8365, 0.7639, 0.6877], ["O", 0.4115, 0.7547, 0.9809], ["La", 0.4544, 0.6261, 0.8208], ["O", 0.2726, 0.7128, 0.7516], ["O", 0.0656, 0.802, 0.5141], ["O", 0.8302, 0.7255, 0.162], ["O", 0.5409, 0.2088, 0.2788], ["O", 0.0364, 0.6036, 0.6347], ["La", 0.4164, 0.5821, 0.1371], ["La", 0.2101, 0.8016, 0.9798], ["Sc", 0.4684, 0.0935, 0.3758], ["N", 0.7631, 0.5471, 0.6084], ["O", 0.625, 0.4958, 0.8178], ["O", 0.129, 0.5754, 0.262], ["O", 0.3336, 0.0813, 0.2607], ["O", 0.989, 0.4249, 0.0066], ["La", 0.23, 0.8717, 0.6358], ["Sc", 0.7341, 0.6369, 0.7554], ["La", 0.2323, 0.1022, 0.8766], ["Sc", 0.9844, 0.943, 0.4755], ["O", 0.3525, 0.4153, 0.2317], ["O", 0.3565, 0.9846, 0.7358], ["O", 0.8299, 0.8621, 0.4424], ["O", 0.3133, 0.2355, 0.7377], ["N", 0.3509, 0.7465, 0.2336], ["O", 0.8374, 0.6207, 0.8876], ["O", 0.8734, 0.067, 0.5492], ["O", 0.1072, 0.6294, 0.9453], ["O", 0.1708, 0.4283, 0.7025], ["La", 0.7631, 0.4634, 0.9862], ["La", 0.9982, 0.723, 0.8028], ["La", 0.9989, 0.1424, 0.6811], ["Sc", 0.9505, 0.9951, 0.9143], ["O", 0.4648, 0.9236, 0.3648], ["O", 0.3112, 0.7396, 0.4851], ["O", 0.6201, 0.5987, 0.0771], ["O", 0.6022, 0.9535, 0.0358], ["N", 0.6063, 0.0486, 0.4929], ["O", 0.899, 0.8428, 0.9587], ["La", 0.1694, 0.7591, 0.321], ["La", 0.4746, 0.1196, 0.6449], ["O", 0.7791, 0.2723, 0.0017], ["La", 0.8978, 0.6781, 0.5039], ["Sc", 0.4583, 0.7511, 0.3781], ["Sc", 0.6255, 0.5953, 0.4941], ["Sc", 0.158, 0.4254, 0.3255], ["O", 0.6087, 0.7572, 0.8146], ["O", 0.8353, 0.2591, 0.2579], ["O", 0.086, 0.7875, 0.1435], ["O", 0.9809, 0.4393, 0.4045]]}, "run_times": ["r²SCAN and HSE06 on the channel's crystal in our DFT code (4 atoms): 11 s on 16 vCPUs (Intel Xeon).", "melt, quench and vibrations of the glass with PET-MAD, 6 runs (97 atoms): 1,941 to 2,314 s each on 4 vCPUs (AMD EPYC).", "r²SCAN relaxation of the glass in our DFT code, 6 runs (97 atoms): 365 to 1,195 s each on 16 vCPUs (Intel Xeon).", "levels of the glass in our DFT code, once with HSE06 and twice with dielectric-dependent PBE0, 6 runs (97 atoms): 465 to 896 s each on 16 vCPUs (Intel Xeon).", "melt and quench of the insulator on the channel with PET-MAD, 10 runs (281 atoms): 488 to 1,452 s each on 16 vCPUs (AMD EPYC, Intel Xeon).", "r²SCAN relaxation of the stack in our DFT code, 10 runs (371 atoms): 765 to 2,161 s each on 16 vCPUs (Intel Xeon)."]}